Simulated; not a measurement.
{"formula": "In4(P2S6)3", "space_group": "P2_1/c", "property": "relaxed structure and ground state", "method": {"name": "r²SCAN+rVV10", "program": "dft", "in_general": "The crystal is relaxed with density functional theory in a plane-wave PAW code, using r²SCAN+rVV10, with spin. That is r²SCAN, a meta-GGA functional, with the nonlocal rVV10 term for dispersion forces. DFT starts from a learned potential's guess (PET-MAD or PET-OMat) where that lies near the starting structure, and from the starting structure too where the guess goes far. A few collinear magnetic orders are tried wherever a moment survives, and the relaxation keeps the starting symmetry unless such an order lowers it. All this is at 0 K, for perfectly ordered crystals, without zero-point energy, spin–orbit coupling or a Hubbard U."}, "notes": ["Its formula, as written here, counts as 2 formula units."], "values": {"volume_Å3_per_atom": 22.46, "density_g_per_cm3": 3.23, "formation_energy_eV_per_atom": -0.495, "cohesive_energy_eV_per_atom": 3.61, "band_gap_eV": 1.93, "least_direct_gap_eV": 2.0, "magnetic_order": "none"}, "structure": {"cell": {"a": 6.854, "b": 10.537, "c": 18.248, "beta": 107.34}, "sites": [["In", "4e", 0.0004, 0.1497, 0.3242], ["In", "4e", 0.002, 0.179, 0.0107], ["P", "4e", 0.1691, 0.0085, 0.8533], ["P", "4e", 0.1711, 0.5129, 0.6861], ["P", "4e", 0.1704, 0.0035, 0.516], ["S", "4e", 0.2463, 0.5057, 0.584], ["S", "4e", 0.2469, 0.5107, 0.9184], ["S", "4e", 0.2465, 0.1739, 0.9158], ["S", "4e", 0.2538, 0.0183, 0.7571], ["S", "4e", 0.2517, 0.6579, 0.0818], ["S", "4e", 0.2587, 0.6523, 0.4136], ["S", "4e", 0.2581, 0.6734, 0.7459], ["S", "4e", 0.2601, 0.1487, 0.2448], ["S", "4e", 0.2606, 0.1554, 0.5851]], "relaxed_in": "r²SCAN+rVV10", "starting_structure": "a measured one from the Crystallography Open Database", "before_relaxation": {"space_group": "P2_1/c", "cell": {"a": 6.842, "b": 10.528, "c": 18.266, "beta": 107.67}, "sites": [["In", "4e", 0.0017, 0.1505, 0.3237], ["In", "4e", 0.0024, 0.1801, 0.012], ["P", "4e", 0.1702, 0.008, 0.8538], ["P", "4e", 0.1697, 0.5129, 0.6851], ["P", "4e", 0.1706, 0.0023, 0.5161], ["S", "4e", 0.2454, 0.5045, 0.5837], ["S", "4e", 0.2462, 0.5104, 0.918], ["S", "4e", 0.2476, 0.1735, 0.9162], ["S", "4e", 0.2523, 0.0173, 0.7567], ["S", "4e", 0.2518, 0.6574, 0.0814], ["S", "4e", 0.259, 0.6532, 0.4138], ["S", "4e", 0.2588, 0.674, 0.7457], ["S", "4e", 0.261, 0.149, 0.2445], ["S", "4e", 0.2622, 0.155, 0.5847]]}}, "measured": ["Measured at an unlisted temperature: a = 6.842 Å, b = 10.528 Å, c = 18.266 Å and β = 107.67° (Diehl and Carpentier, Acta Crystallographica B 34, 1097, 1978; COD 2106499). The relaxed volume is 0.3% larger. In the measured cell, the relaxed fractional coordinates put every atom within 0.03 Å of its measured place."], "notes_on_the_results": {"notes": ["Relaxed In₄(P₂S₆)₃ (its formula unit is taken as In₂P₃S₉): space group P2_1/c, 56 atoms in the primitive cell, 22.46 Å³ per atom, 3.23 g/cm³", "Neighbours: In1 and In2 have 6 S at 2.57 to 2.78 Å [InS₆ octahedron, angles 80 to 106°]. P1, P2 and P3 have 3 S at 2.01 to 2.08 Å and 1 P at 2.23 Å. S1, S3 and S5 have 1 P at 2.06 to 2.08 Å and 2 In at 2.65 to 2.78 Å. S2, S4, S6, S7, S8 and S9 have 1 P at 2.01 to 2.02 Å and 1 In at 2.57 to 2.63 Å (P–S–In 98 to 107°). The shortest In–In distance is 3.79 Å.", "The strongest bonds, judged by their lengths, form layers, and the shortest contact between those is S–S at 3.72 Å.", "Formation energy: −0.495 eV per atom, from fcc In (space group Fm-3m), black P (space group Cmce; measured enthalpies usually start from red P or else from white P, which lies higher) and orthorhombic S₈ (space group Fddd).", "Magnetism: no moments survive from a start with parallel spins.", "Band gap (r²SCAN+rVV10): 1.93 eV, indirect, from the zone-boundary point k = (0.5, 0, 0) to Γ. The least direct gap is 2.00 eV, at Γ. Here k is in the reciprocal axes of the conventional cell."]}, "run_times": {"this_calculation": ["The learned potential PET-MAD, first guess at the structure, which DFT may not use (56 atoms): 12 s on 4 vCPUs (Intel Xeon).", "r²SCAN+rVV10 single point (56 atoms, 12 k-points, spin-polarised): 30 s on 16 vCPUs (AMD EPYC).", "r²SCAN+rVV10 relaxation, 2 runs (56 atoms): 41 s (12 k-points, 8 steps) and 59 s (36 k-points, 2 steps) on 16 vCPUs.", "r²SCAN+rVV10 single point with band energies, 2 runs (56 atoms, 12 k-points): 29 s (bands at 21 k-points) and 32 s (bands at 28 k-points) on 16 vCPUs (AMD EPYC).", "Together these used 52 vCPU-minutes."]}}